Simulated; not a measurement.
{"fragment": "SiHCl2", "formula": "SiHCl2", "covered_by": "O*, 16 in the cell, or 12.9 a nm²", "face": "tetragonal WSi₂(112)", "about": "Part of a network of reactions for the thermal atomic layer deposition of WSi2 on itself. The slab was cut from the crystal at rev-vdW-DF2's lattice (a = 3.226, c = 7.858 Å), and is 8.4 Å thick, with its lowest 57% of atoms held and Si outermost. In rev-vdW-DF2 it had the lowest surface energy of 19 endings of 9 low-index faces that aren't polar, each in its smallest cell, at chemical potentials midway between those of the film's equilibria with its two neighbouring solids. In rev-vdW-DF2's tests of this slab with Cl, CO and an adatom, a finer k-mesh than the energies' moved an energy of adsorption by up to 0.005 eV (0.3%), a wider cell (where the site was the same) by 0.04 eV (2.4%), and more held layers by 0.09 eV (5.5%), where the percentages are of those energies' mean size. Its outer atoms shift off their symmetric places, in patterns that lie within 0.02 eV a cell of one another. The film is taken to be this form of the crystal, though it may grow in another, or be amorphous.", "method": "Plane-wave PAW DFT in our DFT code. rev-vdW-DF2 made the structures and vibrations, from starts that learned potentials proposed, and r²SCAN+rVV10, optB88-vdW and RPBE are single points on those structures. optB88-vdW is close kin to rev-vdW-DF2, so their agreement shows little. RPBE has no dispersion, so it binds large fragments too weakly, to the slab and to each other. A star marks what is adsorbed. Energies are electronic, with no zero-point energy unless they say so. PET-MAD ran with D3 dispersion. The slab is W24Si60, with its lowest 48 atoms held, in a cell of 1.24 nm² by 25 Å, with a dipole correction. Its k-mesh is 2×2 shifted for structures and 3×3 for energies, which are extrapolated from a Gaussian smearing of 0.2 eV. Each energy had a search for lower electronic states. rev-vdW-DF2's also tested for a magnet, and the other methods have spin only where it found one. In a bond or a structure the slab's atoms are marked (s) and the layer's (l), and z is from the slab's highest atom under the layer alone. Atoms count as bonded within 1.22 times the sum of their covalent radii plus 0.1 Å, and hollows of different stacking aren't told apart. Wavenumbers are with the slab held still, so by the reduced mass the stretch of a bond to one of its atoms is too low, by up to about half where that atom is much the lighter. The layer is held still too, so the stretch of a heavy atom's bond to one of its light atoms can be several times too low. The layer's copies are spectators, and whatever the equation names is added to them. Every structure has that same count, which stay whole on the slab but are arranged anew, and its energy is taken against the layer alone, as its own search arranged it, which needn't be the lowest way. What is added can squeeze the spectators into the rest of a small cell, which can cost more than on a wide face at this coverage. Only a metal atom that is added, bare or in a complex, may bond to spectators, and not if one of its ligands is their like. Any other bond to one counts as another species, and so as another step. Whether such a layer would form, or last at a process's temperature, isn't tested here.", "the_layer_alone_in_rev-vdW-DF2": {"copies_by_their_bonds": {"O to 2 Si": 12, "O to 2 Si and 1 W": 3, "O to 1 Si and 1 W": 1}, "copies_under_a_slab_atom": 3, "it_rebuilds_the_face": "It moves atoms of the slab by up to about 1.7 Å."}, "known_errors": ["Against 9 binding energies of H, O and small molecules on Ru, Rh and Ir, derived from measurements, the mean absolute error was 0.33 eV (29% of the mean size) in rev-vdW-DF2, 0.49 (43%) in r²SCAN+rVV10, 0.33 (29%) in optB88-vdW and 0.29 (25%) in RPBE. In rev-vdW-DF2, all of them were too strong. RPBE's error is mostly that of NH₃ and two alkanes, which it binds too weakly or not at all. In rev-vdW-DF2, 7 differences between them of over 0.2 eV (0.61 on average) were 25% off, and 100% had the right sign. So rev-vdW-DF2 missed our pass mark (0.2 eV and 25%, with differences under 50% off and 85% right in sign). Trends between faces are barely tested. No measured case had a halogen, a precursor or a large ligand, or was on Mo or a compound.", "That check is of clean faces. Among spectators only two values were checked, water's binding among O on Ru and CO's barrier to burning among O on Rh (with 0.44 of a layer, against the measured 0.5), and the mean absolute error was 0.18 eV (20% of the mean size) in rev-vdW-DF2, 0.33 (37%) in r²SCAN+rVV10, 0.18 (21%) in optB88-vdW and 0.27 (30%) in RPBE. These are too few for a pass.", "A lower arrangement may exist. A fragment that is no step's reactant has seldom had such a start.", "Of 161 random states and tops on covered faces, a search twice as long from another seed found one lower by over 0.1 eV for 29 (18%), by 1.12 eV at most, and only a higher one for 25. It found one for 1 of the 2 that had none.", "In 14 random cases with no spin in the narrower cells, VASP's r²SCAN+rVV10 gave the saddles' heights over their two ends within 0.008 eV of this program's on average (1.0% of their mean size), and 0.04 eV at worst."], "search": "The learned potential PET-MAD relaxed 124 starts, and then 64 changes to the lowest. Some were set aside, as it bonded to a spectator (29 starts); it broke up (13 starts); one of the slab's atoms left its site (5 starts); two spectators came within bonding distance (2 starts). Another learned potential relaxed the lowest again. DFT relaxed 3 of the proposed structures.", "reaction": "2 HCl(g) + SiH4(g) → SiHCl2* + 2.5 H2(g)", "its_energy_eV": {"covered": {"rev-vdW-DF2": -1.98, "r²SCAN+rVV10": -2.03, "optB88-vdW": -2.22, "RPBE": -0.9, "range": "1.32 eV, 74% of their mean size (0.24 eV without RPBE)", "signs": "agree"}, "clean": {"rev-vdW-DF2": -2.65, "r²SCAN+rVV10": -2.79, "optB88-vdW": -2.75, "RPBE": -1.94}}, "rise_from_the_clean_face_eV": {"rev-vdW-DF2": 0.66, "r²SCAN+rVV10": 0.76, "optB88-vdW": 0.54, "RPBE": 1.05, "range": "0.51 eV, 68% of their mean size (0.22 eV without RPBE)", "signs": "agree"}, "in_rev-vdW-DF2": {"bonded": "Si to 1 Si; Cl to 1 Si", "bonded_on_the_clean_face": "Si to 1 Si", "bonds_to_the_slab_Å": {"Si2–Si(s)": [2.38], "Cl4–Si(s)": [2.44]}, "own_bonds_Å": {"Cl1–Si2": 2.07, "Si2–H3": 1.49, "Si2–Cl4": 2.19}, "bader_charge_e": -0.27, "bader_charges_e": {"Cl1": -0.72, "Si2": 1.74, "H3": -0.6, "Cl4": -0.69}, "work_function_eV": {"the_layer_alone": 5.9, "with_it": 5.79}, "wavenumbers_cm-1": "41 69 89 119 157 202 293 407 519 685 750 2183", "to_the_nearest_spectators_Å": ["Cl4–O(l) 2.86", "Si2–O(l) 3.00", "Si2–O(l) 3.05"], "structure_Å": "Cl1 0.00 0.00 3.25; Si2 -0.57 -1.63 2.12; H3 -0.40 -2.84 2.96; Cl4 -2.75 -1.40 2.11; Si(s) 0.42 -1.35 -0.03; Si(s) -3.77 -1.47 -0.11; O(l) -5.23 -1.32 0.70; O(l) 1.95 -0.95 0.62; O(l) -1.35 -4.16 0.60"}, "doubts": ["Some of these results are doubtful; see the notes after them."], "notes_on_the_results": {"doubts": ["SiHCl2*, with the layer, moves an atom of the slab by about 1.69 Å, so it doesn't simply lie on the face as that was cut.", "In rev-vdW-DF2 1 of 5 starts of SiHCl2* on the clean face didn't stay as they were. The lowest of those became SiCl2* + H*, 0.32 eV below the given state, which may be short-lived."]}, "run_times": ["a search for a fragment's layers with the learned potential PET-MAD (113 atoms): 4,256 s on 16 vCPUs (AMD EPYC).", "anneals by molecular dynamics, and relaxations with a learned potential, and not DFT (100 atoms): 118 s on one shared H100.", "relaxations with a learned potential, and not DFT, 2 runs (100 to 104 atoms): 1 to 2 s each on one shared H100.", "rev-vdW-DF2 relaxation of a slab in our DFT code, 6 runs (100 to 104 atoms): 62 to 167 s each on 16 vCPUs (AMD EPYC, Intel Xeon).", "rev-vdW-DF2 single point on a slab in our DFT code, with a search for lower electronic states, 3 runs (100 to 104 atoms): 46 to 299 s each on 16 vCPUs (AMD EPYC, Intel Xeon).", "a search for a fragment's poses with the learned potential PET-MAD (88 atoms): 432 s on 16 vCPUs (AMD EPYC).", "a search for a fragment's poses among spectators with the learned potential PET-MAD (104 atoms): 783 s on 16 vCPUs (AMD EPYC).", "r²SCAN+rVV10 single point on a slab in our DFT code, with a search for lower electronic states, 2 runs (100 to 104 atoms): 146 to 260 s each on 16 vCPUs (AMD EPYC, Intel Xeon).", "optB88-vdW single point on a slab in our DFT code, with a search for lower electronic states, 2 runs (100 to 104 atoms): 60 to 61 s each on 16 vCPUs (AMD EPYC, Intel Xeon).", "RPBE single point on a slab in our DFT code, with a search for lower electronic states, 2 runs (100 to 104 atoms): 35 to 41 s each on 16 vCPUs (AMD EPYC).", "rev-vdW-DF2 force constants of an adsorbate by finite differences in our DFT code (104 atoms): 304 s on 16 vCPUs (AMD EPYC)."]}